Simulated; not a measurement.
{"formula": "RbH2PO4·H2O", "space_group": "P2_1/c", "property": "electronic permittivity and Born charges", "method": {"name": "HSE06 perturbation theory, with the ions held, on the structure from r²SCAN", "program": "dft", "known_error": "In our tests of HSE06 on 19 crystals without moments, the electronic permittivity was typically 2% from the measured one, and at worst 35% too low, but no tested crystal was molecular or hydrogen-bonded."}, "notes": ["The indices and the reflectance, at normal incidence, hold well below the gap and above the vibrations, and the polarisability is by Clausius and Mossotti's relation. A single permittivity is a mean over directions, and the single index and the reflectance follow from the mean electronic permittivity. The principal indices are listed lowest first, and the birefringence is their spread.", "Tensors have x along a and y in the plane of a and b, and a Born tensor is that of the atom at its site's listed position, with a row for each direction of the field. An element's sites are numbered in the structure's order.", "The structure's stability wasn't tested in HSE06.", "The remaining notes are on the crystal's structure and ground state.", "The gap in r²SCAN is typically 20 to 30% too narrow, by our tests."], "structure": {"cell": {"a": 7.151, "b": 7.762, "c": 9.453, "beta": 104.15}, "sites": [["Rb", "4e", 0.1779, 0.2232, 0.0396], ["H", "4e", 0.0642, 0.5162, 0.2148], ["H", "4e", 0.1214, 0.5862, 0.7765], ["H", "4e", 0.3606, 0.6798, 0.4452], ["H", "4e", 0.4261, 0.5061, 0.8305], ["P", "4e", 0.3667, 0.7091, 0.1536], ["O", "4e", 0.0062, 0.5329, 0.7175], ["O", "4e", 0.2035, 0.5855, 0.1018], ["O", "4e", 0.3585, 0.6352, 0.5441], ["O", "4e", 0.3786, 0.7083, 0.8018], ["O", "4e", 0.432, 0.1219, 0.3449]], "relaxed_in": "r²SCAN", "starting_structure": "a calculated one from the Materials Project"}, "values": {"electronic_permittivity": 2.19, "refractive_index": 1.48, "principal_refractive_indices": [1.466, 1.487, 1.487], "birefringence": 0.021, "reflectance_below_the_gap": 0.037, "electronic_polarisability_Å3_per_formula_unit": 8.63, "electronic_permittivity_tensor": [[2.17, 0, -0.03], [0, 2.21, 0], [-0.03, 0, 2.19]], "born_charges_e": [{"site": "Rb", "mean": 1.24, "tensor": [[1.21, 0.03, 0.07], [0.01, 1.3, 0.01], [0.07, 0, 1.2]]}, {"site": "H1", "mean": 0.61, "tensor": [[0.88, 0.27, -0.42], [0.31, 0.48, -0.21], [-0.3, -0.14, 0.47]]}, {"site": "H2", "mean": 0.46, "tensor": [[0.67, 0.14, 0.04], [0.16, 0.45, 0.02], [0, 0, 0.27]]}, {"site": "H3", "mean": 0.74, "tensor": [[0.44, 0.13, -0.31], [0.05, 0.38, -0.18], [-0.33, -0.46, 1.39]]}, {"site": "H4", "mean": 0.77, "tensor": [[0.36, -0.39, 0.08], [-0.18, 1.55, -0.2], [0.06, -0.31, 0.4]]}, {"site": "P", "mean": 3.21, "tensor": [[3.11, 0.09, -0.04], [-0.21, 3.14, 0.46], [-0.06, 0.07, 3.37]]}, {"site": "O1", "mean": -1.03, "tensor": [[-1.26, -0.13, 0.19], [-0.17, -1.01, 0.11], [0.16, 0.09, -0.83]]}, {"site": "O2", "mean": -1.51, "tensor": [[-1.75, -0.51, -0.06], [-0.46, -1.54, -0.18], [-0.05, -0.1, -1.23]]}, {"site": "O3", "mean": -1.38, "tensor": [[-0.88, 0.07, 0.28], [0.05, -1.33, -0.28], [0.3, -0.33, -1.91]]}, {"site": "O4", "mean": -1.69, "tensor": [[-1.18, 0.06, 0.21], [-0.07, -1.72, 0.52], [0.21, 0.31, -2.17]]}, {"site": "O5", "mean": -1.41, "tensor": [[-1.6, -0.56, -0.05], [-0.59, -1.7, -0.03], [-0.05, -0.18, -0.94]]}]}, "ground_state": {"method": "r²SCAN", "program": "dft", "energy_above_hull_meV_per_atom": 5, "magnetic_order": "none"}, "run_times": {"this_property": ["HSE06 single point (44 atoms, 6 k-points): 12 s on 16 vCPUs (AMD EPYC).", "HSE06 DFPT permittivity and Born charges with their ground state (44 atoms, 6 k-points, further k-points of its own for the field's response): 2.4 min on 16 vCPUs (Intel Xeon).", "Together these used 42 vCPU-minutes."]}}